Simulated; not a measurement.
{"formula": "Nb2V2C3", "space_group": "C2/m", "property": "electric field gradients and quadrupole couplings", "method": {"name": "r²SCAN", "program": "dft", "known_error": "In our tests on 74 crystals, 83 quadrupole couplings of various elements lay typically 10% from the measured ones, and within 25% four times in five, though small ones can be far off."}, "notes": ["The gradients are for atoms at rest. Vzz is the tensor's principal value of largest size. A coupling is the size of eQVzz/h, for the isotope's tabulated quadrupole moment Q (Stone, IAEA, INDC(NDS)-0833, 2021). A site's number counts its element's sites in the structure's order."], "caution": "Some of these results are doubtful; see the notes after them.", "structure": {"cell": {"a": 10.388, "b": 3.073, "c": 5.219, "beta": 106.64}, "sites": [["Nb", "4i", 0.3832, 0, 0.1432], ["V", "4i", 0.1475, 0, 0.3489], ["C", "2a", 0, 0, 0], ["C", "4i", 0.2477, 0, 0.7442]], "relaxed_in": "r²SCAN", "starting_structure": "a calculated one from the Alexandria database"}, "values": {"sites": {"Nb": {"Vzz_1e21_V_per_m2": 5.54, "asymmetry": 0.21, "Vzz_axis": "towards a neighbouring C", "isotope": "93Nb", "quadrupole_coupling_size_MHz": 42.9, "highest_NQR_line_MHz": 7.12}, "V": {"Vzz_1e21_V_per_m2": -6.6, "asymmetry": 0.31, "isotope": "51V", "quadrupole_coupling_size_MHz": 8.3, "highest_NQR_line_MHz": 1.76}, "C1": {"Vzz_1e21_V_per_m2": -0.84, "asymmetry": 0.13}, "C2": {"Vzz_1e21_V_per_m2": -0.36, "asymmetry": 0.1}}}, "ground_state": {"method": "r²SCAN", "program": "dft", "energy_above_hull_meV_per_atom": 5, "magnetic_order": "none"}, "notes_on_the_results": {"notes": ["By Löwdin's projections, Nb's d orbitals hold 4.04 electrons, and dxy + dx²−y² − (dxz + dyz)/2 − dz² is −0.09, with z along the axis of Vzz. These counts move charge from anions to cations, so they compare only between sites with like neighbours, and to about 0.03 electron. A positive imbalance makes Vzz more positive, but uneven p orbitals, which aren't counted, often outweigh it.", "At V, C1 and C2, a coarser mesh of k-points may change the gradient by up to a quarter, or by 0.04 × 10²¹ V/m² where it is small."]}, "run_times": {"this_property": ["r²SCAN single point with electric field gradients, 2 runs (7 atoms): 12 s (2,400 k-points) and 20 s (5,120 k-points) on 16 vCPUs (AMD EPYC).", "r²SCAN single point (7 atoms, 1,152 k-points): 7 s on 16 vCPUs (AMD EPYC).", "Together these used 10 vCPU-minutes."]}}